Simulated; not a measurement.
{"formula": "Ag2Al2TeS3", "space_group": "C2", "property": "point defect", "of": {"defect": "Si on Al's site"}, "method": {"name": "r²SCAN supercell at one k-point, searched from several starting structures in PBEsol, corrected for its size, and set against HSE06's band edges", "program": "VASP 6.6.1, with our DFT code for the band edges and the permittivity, and pydefect 0.10.1 for the correction"}, "notes": ["Charges from +1 to −1 were calculated, in a supercell of 48 atoms whose images lie 10.7 Å apart. There, at one mean-value k-point, away from Γ, VASP relaxed twelve defect structures with PBEsol, and then, with r²SCAN, the best at each charge that the defect held. A relaxation stops, often at its first step in the second functional, once it is predicted to gain under 4 meV more in the first or 8 meV in the second, and that gain is counted. One that runs out of steps may have up to 50 meV left. The size correction (after Kumagai and Oba) uses a static permittivity of 8.0 to 8.7 by axis.", "The remaining notes are on the crystal's structure and ground state.", "r²SCAN puts Cu's and Ag's filled d levels too high, so such a compound's gap is typically 0.6 to 1.1 eV too narrow, and can close."], "caution": "Some of these results are doubtful; see the notes after them.", "values": {"host_band_gap_eV": 2.6, "stable_charges": [1, -1], "further_charges_may_be_stable": true, "transition_levels": [{"charges": "+1/-1", "above_valence_band_eV": 2.15, "below_conduction_band_eV": 0.45}], "formation_energy_with_fermi_level_at_valence_band_top_eV": {"+1": -0.76, "-1": 3.53}, "formation_energy_with_fermi_level_in_mid_gap_eV": 0.54, "growth_for_these_energies": {"favours_the_defect": "most", "chemical_potentials_from_elements_at_0_K_eV": {"Si": 0.0, "Al": -1.4}, "in_equilibrium_with": ["the phases into which the crystal would decompose, in its place", "elemental Si", "solid Al₂S₃ from the Materials Project", "solid SiS₂ from the Materials Project"]}}, "structure": {"cell": {"a": 12.043, "b": 5.796, "c": 6.028, "beta": 117.45}, "sites": [["Ag", "4c", 0.1412, 0, 0.8708], ["Al", "4c", 0.1313, 0.544, 0.3967], ["Te", "2a", 0, 0.3008, 0], ["S", "2b", 0, 0.7446, 0.5], ["S", "4c", 0.2496, 0.2874, 0.6989]], "relaxed_in": "r²SCAN", "starting_structure": "a calculated one from the Open Quantum Materials Database"}, "ground_state": {"method": "r²SCAN", "program": "our DFT code", "energy_above_hull_meV_per_atom": 49, "magnetic_order": "none"}, "notes_on_the_results": {"notes": ["Aligned by the mean electrostatic potential, HSE06's valence-band top lies 0.45 eV below r²SCAN's, and its conduction-band bottom 0.09 eV above r²SCAN's, whose gap is 2.06 eV with the supercell's settings. These values leave out spin–orbit coupling, which narrows the ground state's gap by 0.05 eV. Unless it is said below, a deep level stays put while those edges move, so its depth changes by that edge's shift.", "The level (+1/−1) takes more than one electron at once, but there the charge 0 lies 0.06 eV higher with its electron self-trapped (and its self-interaction taken out), so near that a negative U isn't shown.", "At a charge of +1, it has 3 S at 2.16 Å and 1 Te at 2.52 Å, where Al had 3 S at 2.27 Å and 1 Te at 2.59 Å. At a charge of −1, it has 2 S at 2.16 to 2.26 Å, 1 Ag at 2.40 Å and 1 Te at 2.62 Å, where Al had 3 S at 2.27 Å and 1 Te at 2.59 Å (of which 1 S is now 3.74 Å away), and lies 1.5 Å off the site, and one S atom has moved 0.7 Å off its site.", "These energies put the crystal 49 meV per atom above its competing phases of other formulas, so it is taken as level with them, which narrows the chemical potentials' range or fixes them.", "The following capture's numbers are only for information, and aren't settled, since one of its two states is never stable. At a charge of 0 the defect can capture a hole from the valence-band top, which frees 2.21 eV. The atoms then move, by 5.7 amu^½ Å in mass-weighted distance, and give 0.83 eV to phonons, so the emission peaks at 1.38 eV. Of that relaxation, 0.10 eV is the correction for the cell's size, mostly for the ions' polarisation beyond it. The motion and its forces are only those within the cell. By the forces that set off that motion, the phonons' mean energy is 32 meV, and so the Huang–Rhys factor is 26. That makes the band 0.38 eV wide at half its height in the cold, and 0.52 eV at 300 K. The two states' parabolas cross 0.57 eV up, which is the classical barrier to capture without light. Any error in HSE06's gap passes into these energies. This capture is at the level (+1/0), 2.21 eV above the valence-band top and 0.39 eV below the conduction-band bottom. That isn't among the levels above, since the state at a charge of 0 misses being stable by 0.06 eV where it comes nearest. In that state the electron traps itself. 28% of its orbital is on one Si, with 41% in all on three S nearby. The Si's 3 bonds to S, of 2.16 Å, lengthen by between 0.11 and 0.18 Å, and its bond to Te, of 2.52 Å, lengthens by 0.09 Å. The Si moves 0.19 Å relative to those neighbours.", "With the Fermi level at the valence-band top, the formation energy is 1.45 eV at a charge of 0. By these runs that charge is never stable.", "With the Fermi level less than 0.76 eV above the valence-band top its energy is below zero, so it would form until it had pushed the Fermi level back.", "Only the nearest neighbours are listed, so longer bonds may be left out. HSE06 often makes so wide a gap too narrow, by a few tenths of an eV or, in the widest, by over 2 eV, so levels may lie further from one edge or both than is given, and one just inside the true gap may be missed. The edges' error also passes into the formation energies of charged states, and of those with a shallow or localised carrier."], "on_the_method": {"known_error": "Twenty donors' levels were 0.15 eV from measured ones on average, but the seven deeper than 0.1 eV were 0.4 off and the worst 1.4; formation energies were 0.5 eV off for Schottky and Frenkel pairs, nearly all in halides, and a like calculation of neutral oxygen vacancies was 0.8 eV off."}}, "run_times": {"this_property": ["Our DFT code, r²SCAN single point (8 atoms, 60 k-points): 9 s on 4 vCPUs (AMD EPYC).", "Our DFT code, HSE06 single point with band energies (8 atoms, 60 k-points, bands at 3 k-points): 64 s on 16 vCPUs (AMD EPYC).", "Our DFT code, r²SCAN single point with band energies (8 atoms, 5×5×5 k-mesh, bands at 4 k-points): 18 s on 4 vCPUs (AMD EPYC).", "Our DFT code, r²SCAN DFPT Γ-point phonons, permittivity and Born charges with their ground state (8 atoms, 96 k-points, further k-points of its own for the field's response): 30 s on 16 vCPUs (AMD EPYC).", "pydefect, finite-size charge corrections, 19 runs: 2 to 4 s each on 4 vCPUs (AMD EPYC), summing to 47 s.", "Its runs, timed or not, include those on the perfect crystal, and any on an element, but not those behind its hull of competing phases."]}}